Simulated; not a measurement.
{"formula": "ZnBeTe2", "space_group": "Pna2_1", "property": "refractive index and optical absorption", "method": {"name": "r²SCAN+rVV10 by independent particles, moved to HSE06's gap, without excitons, local fields, phonons or spin–orbit coupling", "program": "dft", "known_error": "In our tests on 54 crystals with direct gaps over 1.2 eV, it missed the refractive index measured below the gap by 3% on average, while Abbe numbers were about a quarter too high, and absorption near the edge was often only half the measured."}, "notes": ["If p, d or f levels of Te form a band edge, spin–orbit coupling mixes them, which can brighten a weak or forbidden transition, though not one that parity forbids, and can shrink the spread between polarisations.", "The onsets share the error of HSE06's gap. In our tests on 150 semiconductors to which it gave 1 to 4 eV, HSE06 missed the measured gap by 0.3 eV on average, and was up to about 1 eV too narrow in ionic ones.", "The remaining notes are on the crystal's structure and ground state.", "The gap in r²SCAN+rVV10 is typically 20 to 30% too narrow, by our tests.", "With spin–orbit coupling a gap in r²SCAN+rVV10 is usually too narrow, so it needn't be nearer the real one than the gap without."], "caution": "Some of these results are doubtful; see the notes after them.", "structure": {"cell": {"a": 7.128, "b": 8.268, "c": 6.81}, "sites": [["Zn", "4a", 0.0863, 0.1241, 0], ["Be", "4a", 0.0787, 0.6257, 0.0017], ["Te", "4a", 0.071, 0.6132, 0.6414], ["Te", "4a", 0.0955, 0.1368, 0.6142]], "relaxed_in": "r²SCAN+rVV10", "starting_structure": "a calculated one from the Alexandria database"}, "values": {"refractive_index_at_long_wavelengths": 2.66, "electronic_permittivity": 7.1, "refractive_index_at_589_nm": 2.85, "refractive_index_at_589_nm_by_polarisation": {"along a": 2.82, "along b": 2.85, "along c": 2.87}, "birefringence_at_long_wavelengths": 0.037, "birefringence_at_589_nm": 0.049, "abbe_number": 12, "onset_of_direct_absorption_at_1_per_μm_eV": 3.42, "onset_above_band_gap_eV": 0.66, "onset_of_direct_absorption_at_10_per_μm_eV": 3.86, "direct_absorption_at_589_nm_per_μm": 0, "efficiency_of_an_ideal_solar_cell_0.5_μm_thick_by_direct_absorption_percent": 1.5}, "ground_state": {"method": "r²SCAN+rVV10", "program": "dft", "energy_above_hull_meV_per_atom": 10, "magnetic_order": "none"}, "notes_on_the_results": {"notes": ["Every transition is moved up by 0.46 eV, which makes the least direct gap 2.76 eV, as in HSE06. That is also its band gap.", "The transition across r²SCAN+rVV10's least direct gap, at Γ, is forbidden or nearly so: its Kane energy 2|p|²/m is under 0.01 eV. The first transition at that point whose mean Kane energy is 1 eV or more lies 0.64 eV higher.", "Direct absorption that is under 1 per μm, but can still matter in a thick piece, begins at the least direct gap of 2.76 eV.", "Some polarisation reaches 1 per μm at 3.38 eV, and at 3.51 eV all of them do, a spread of 0.13 eV. By axis, it is first reached at 3.42 eV along a, 3.38 eV along b and 3.51 eV along c.", "Up to 10 eV, the mean ε₂, smoothed by 0.1 eV, has a peak of 17 at 5.2 eV.", "Sunlight (AM1.5G) offers 3.5 mA/cm² above the band gap of 2.76 eV, of which a film 500 nm thick on a mirror, with no reflection at its front, absorbs 0.7. With only the radiative loss of a perfect absorber with that gap, a film's efficiency would be 1.5%.", "Spin–orbit coupling, which is left out, narrows the least direct gap by 0.32 eV, and may move the onsets by as much. The Abbe number would be lower, with the edge so near to blue light. A solar cell's efficiency could be far from this one."]}, "run_times": {"this_property": ["HSE06 single point with band energies (16 atoms, 36 k-points, bands at 4 k-points): 27 s on 16 vCPUs (AMD EPYC).", "r²SCAN+rVV10 single point with independent-particle optics (16 atoms, 48 k-points, 24-point k-mesh for the optics, 166 bands, k·p interpolation between the k-points): 2.0 min on 4 vCPUs (AMD EPYC).", "r²SCAN+rVV10 single point with independent-particle optics (16 atoms, 48 k-points, 1 k-point for the optics, 29 empty bands): 49 s on 4 vCPUs (AMD EPYC).", "Together these used 19 vCPU-minutes."]}}